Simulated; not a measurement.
{"material": "amorphous SiO₂/largely crystalline HfO₂ with an oxide layer of 50% Pm and 50% Sm, at 10.9×10¹⁴ cations/cm²", "family": "thinner and thicker dipole layers between amorphous silica and largely crystalline hafnia", "design": {"dopant": "Pm", "codopant": "Sm", "share": 50, "cations": 12}, "added_cations_1e14_per_cm2": {"Pm": 5.44, "Sm": 5.44}, "method": "Learned potentials made this structure. NEP89 quenched the two films, and PET-MAD relaxed them, and then, with every mass set to 25 u, melted the middle of the stack at 5000 K, held it at 3200 K for 4.5 ps, cooled it to 1400 K in 9 ps and then to 100 K, and relaxed it. r²SCAN in our DFT code at 500 eV (PAW, Γ point, dipole correction) then relaxed it for up to 12 steps, towards 0.12 eV/Å. Atoms tagged 0 stayed where the potentials put them, and those tagged 2 moved as one body. The undoped stacks' and crystalline oxides' values were calculated beforehand in our DFT code, with the same PAW files. A threshold shift is the vacuum step of a blank, which is the same stack with a layer of HfO₂, less this stack's. The learned potential is poor for open 4f shells, so it melted La in place of Pm, and only the DFT relaxation tells the two apart. There Pm is trivalent, with its 4f electrons held in the core, so their levels are left out of the gap. The learned potential is poor for open 4f shells, so it melted Y in place of Sm, and only the DFT relaxation tells the two apart. There Sm is trivalent, with its 4f electrons held in the core, so their levels are left out of the gap. The blank's layer has as many cations as this one. What HSE06 adds to the blank is taken from a blank with eight. No cell was tested for whether bonds still join the silica to the hafnia.", "check_against_measurements": "At this dose the method failed its check. With La, Al and Y, mean shifts from the blank were 0.37 V off, where predicting no shift gives 0.29, though the three came out in the measured order. From the stack with no layer, which wasn't the check's zero, they were 0.20 V off. The measured values were interpolated or scaled from other doses, and the other elements and quantities are unchecked at this one. No measured shift was compared for Pm. No measured shift was compared for Sm.", "limits": "There is no silicon channel, gate metal or fixed charge, and the layer was put at the interface by hand. The potentials have no explicit long-range electrostatics. PET-MAD's energies favour large dipoles more than r²SCAN's do, so it probably exaggerates differences between layers. The slab's free faces can set its gap. The melt's height is fixed by an assumed volume for each oxide, which the added thickness mostly repeats.", "note": "This is one small glass. Its step scatters from glass to glass by 0.6 to 1.2 V, depending on the layer, so only the mean of many is a prediction. A state's shares are as our DFT code divides it among the atoms, and another division would give other shares.", "caution": "Some of these results are doubtful; see the notes after them.", "zero_of_the_shifts": "The blank only adds HfO₂ to HfO₂, which should shift nothing, yet its vacuum step lies 0.41 ± 0.05 V from that of the stack with no layer, for an unknown cause. So the zero of these shifts is unsure by about that much, and those from the blank were mostly more negative than the measured ones.", "threshold_shift_of_all_cells_V": {"mean": -0.766, "standard_error": 0.071, "cells": 128, "mean_from_the_stack_with_no_layer": -0.356}, "r2SCAN": {"vacuum_step_hafnia_less_silica_eV": -1.317, "slab_gap_eV": 3.889, "highest_filled_state_shares": {"Si": 0.0, "O": 0.93, "Hf": 0.01, "Pm": 0.01, "Sm": 0.05}, "lowest_empty_state_shares": {"Si": 0.04, "O": 0.56, "Hf": 0.02, "Pm": 0.25, "Sm": 0.13}, "threshold_shift_V": -0.186, "largest_force_left_eV_per_angstrom": 0.362, "dopants": {"Pm": {"effective_coordination_number": 4.85, "oxygen_bond_angstrom": 2.344, "share_of_its_oxygens_on_Si": 0.5, "share_of_its_oxygens_on_Hf": 0.29}, "Sm": {"effective_coordination_number": 5.56, "oxygen_bond_angstrom": 2.326, "share_of_its_oxygens_on_Si": 0.44, "share_of_its_oxygens_on_Hf": 0.32}}, "Si_O_Si_bridges": 40, "oxygens_on_one_Si": 16, "O_O_bonds": 0}, "structure_from_the_learned_potentials": {"cell_angstrom": [10.5, 10.5, 31.0], "elements": "Si O O Si O O Si O O O O O O O O O O O Si Si O Si O O O O Si Si O O Si O O Si Si O Si O Si Si O O O O Si Si O O O O O O O Si Si O O O Si Si Si O O Si O O O Si O O O Si O O O O Hf O O O O Hf O O O O Hf O O O O O O Hf O Hf O O Hf O O O O Hf Hf Hf Hf Hf O Hf Hf Hf Hf O Hf Hf Hf O Hf O O O O Hf O Hf O O O O O O O O O O Hf O O Hf O Hf O O O O Pm O O O Pm O Sm Pm Sm Pm O O O O O O O O Sm Pm Sm Pm O Sm Sm O O O", "tags": "001001101000110110010000100110111011001001111000011011011100100101110101111211211112112222121222212212221121211121221122111221112212122211222112111111111111111111111111111111", "positions_angstrom": [[9.808, 4.388, 6.268], [6.827, 3.411, 8.061], [10.323, 5.72, 10.065], [0.954, 9.727, 6.715], [6.502, 7.398, 5.719], [4.89, 6.84, 10.21], [3.023, 4.54, 9.517], [2.878, 5.903, 8.623], [8.593, 7.909, 10.021], [0.759, 0.532, 5.729], [5.803, 4.938, 6.271], [9.678, 7.114, 7.723], [5.827, 5.495, 12.471], [4.041, 1.444, 11.922], [9.866, 4.404, 7.882], [2.949, 8.304, 9.415], [9.726, 3.215, 10.369], [4.779, 7.23, 7.556], [6.358, 0.833, 6.703], [5.457, 10.034, 16.397], [8.28, 4.0, 5.873], [10.03, 7.358, 6.16], [0.396, 3.266, 5.775], [7.738, 0.859, 7.602], [6.418, 4.35, 10.329], [0.888, 8.255, 6.034], [6.811, 3.658, 6.465], [9.473, 9.267, 10.47], [2.665, 9.731, 11.548], [4.859, 0.7, 7.419], [0.003, 4.3, 9.381], [1.548, 7.429, 11.748], [1.312, 8.412, 16.147], [3.263, 0.778, 7.853], [5.806, 3.294, 9.282], [3.995, 7.04, 12.819], [3.914, 7.117, 8.899], [10.159, 9.804, 7.737], [5.672, 1.508, 11.611], [6.037, 6.415, 6.914], [4.265, 3.652, 8.88], [1.441, 1.46, 11.718], [5.878, 1.846, 10.035], [1.591, 3.818, 9.398], [4.505, 6.103, 11.638], [0.844, 1.93, 6.58], [7.196, 6.24, 8.073], [6.655, 10.052, 5.722], [10.175, 5.834, 5.593], [9.378, 2.149, 12.897], [3.491, 4.904, 11.076], [2.39, 1.992, 7.143], [0.536, 9.087, 10.065], [2.739, 0.819, 11.079], [7.415, 8.677, 6.116], [9.379, 9.213, 12.077], [6.13, 2.84, 12.484], [3.102, 0.901, 9.485], [9.21, 0.554, 8.249], [8.287, 7.394, 8.491], [9.6, 3.439, 11.981], [6.299, 2.237, 5.858], [8.869, 8.301, 5.472], [1.945, 8.553, 10.665], [10.222, 1.77, 7.779], [8.262, 4.486, 12.214], [6.365, 0.214, 12.181], [6.692, 4.258, 11.908], [7.6, 8.695, 7.758], [8.959, 0.16, 9.81], [2.43, 9.941, 7.383], [2.999, 4.48, 16.365], [6.394, 4.935, 17.874], [1.724, 0.647, 14.674], [2.987, 8.782, 18.254], [6.258, 8.984, 25.517], [9.884, 4.1, 20.225], [2.817, 7.912, 21.477], [2.76, 8.987, 25.519], [9.714, 7.951, 21.425], [0.969, 5.51, 19.836], [9.702, 9.116, 19.38], [2.737, 2.655, 21.606], [4.504, 6.581, 23.514], [1.076, 2.963, 19.833], [7.858, 8.299, 19.795], [4.503, 2.584, 25.091], [9.756, 6.545, 25.476], [1.006, 9.306, 23.706], [2.756, 3.732, 25.528], [9.78, 2.681, 21.6], [6.254, 1.291, 25.462], [4.414, 0.063, 19.948], [2.757, 10.421, 23.985], [0.998, 1.336, 23.506], [6.258, 10.422, 23.989], [4.502, 1.331, 23.505], [1.021, 8.129, 19.763], [9.758, 10.425, 23.992], [9.758, 8.989, 25.523], [9.763, 5.46, 21.879], [4.507, 9.304, 23.7], [8.007, 1.335, 23.509], [4.508, 7.838, 25.095], [0.994, 1.482, 21.333], [8.15, 1.411, 21.412], [1.004, 2.583, 25.096], [6.178, 4.462, 19.832], [6.251, 3.732, 25.518], [2.772, 4.131, 20.101], [8.015, 6.886, 21.313], [0.918, 6.841, 21.403], [8.009, 7.838, 25.096], [2.709, 5.358, 21.834], [6.254, 5.172, 23.995], [2.755, 5.173, 24.001], [4.46, 6.724, 21.472], [5.828, 8.109, 21.116], [1.007, 7.84, 25.101], [9.754, 1.293, 25.466], [7.189, 2.98, 20.716], [2.73, 0.181, 21.87], [7.786, 6.675, 15.838], [9.756, 5.175, 24.002], [8.01, 6.584, 23.514], [2.662, 9.401, 20.105], [9.822, 0.186, 21.832], [6.287, 0.397, 21.751], [8.007, 4.058, 23.708], [8.01, 9.306, 23.703], [4.394, 5.633, 19.82], [2.757, 6.544, 25.472], [9.214, 9.838, 14.717], [2.752, 1.29, 25.456], [1.006, 4.059, 23.714], [6.26, 6.542, 25.466], [6.347, 9.676, 19.861], [1.163, 0.198, 19.714], [4.502, 4.055, 23.703], [8.004, 2.586, 25.096], [9.754, 3.734, 25.528], [4.381, 1.482, 21.378], [0.114, 5.724, 16.635], [1.002, 6.586, 23.518], [8.887, 3.498, 15.959], [5.381, 8.652, 15.486], [1.784, 10.432, 17.026], [1.939, 3.542, 15.511], [0.196, 4.442, 12.635], [2.985, 6.097, 15.962], [7.189, 9.518, 13.873], [9.699, 7.587, 18.09], [10.069, 6.536, 11.965], [5.616, 6.176, 16.03], [0.085, 0.436, 13.195], [3.535, 1.979, 14.509], [5.984, 9.686, 17.899], [0.09, 6.784, 14.11], [6.249, 5.509, 21.766], [8.042, 0.361, 19.649], [4.079, 0.419, 16.226], [8.162, 5.506, 19.851], [2.728, 4.516, 17.967], [6.651, 0.447, 15.693], [1.558, 6.834, 17.871], [8.45, 1.565, 17.146], [8.612, 5.286, 17.509], [2.296, 7.645, 14.142], [9.049, 3.336, 18.61], [9.668, 7.979, 15.906], [10.495, 4.464, 14.913], [4.62, 3.049, 20.02], [9.894, 10.257, 17.642], [4.422, 3.929, 15.786]]}, "structure_after_r2SCAN": {"cell_angstrom": [10.5, 10.5, 31.0], "elements": "Si O O Si O O Si O O O O O O O O O O O Si Si O Si O O O O Si Si O O Si O O Si Si O Si O Si Si O O O O Si Si O O O O O O O Si Si O O O Si Si Si O O Si O O O Si O O O Si O O O O Hf O O O O Hf O O O O Hf O O O O O O Hf O Hf O O Hf O O O O Hf Hf Hf Hf Hf O Hf Hf Hf Hf O Hf Hf Hf O Hf O O O O Hf O Hf O O O O O O O O O O Hf O O Hf O Hf O O O O Pm O O O Pm O Sm Pm Sm Pm O O O O O O O O Sm Pm Sm Pm O Sm Sm O O O", "tags": "001001101000110110010000100110111011001001111000011011011100100101110101111211211112112222121222212212221121211121221122111221112212122211222112111111111111111111111111111111", "positions_angstrom": [[9.808, 4.388, 6.268], [6.827, 3.411, 8.061], [10.378, 5.77, 9.972], [0.954, 9.727, 6.715], [6.502, 7.398, 5.719], [4.941, 6.8, 10.155], [3.024, 4.542, 9.519], [2.878, 5.903, 8.623], [8.552, 7.915, 10.019], [0.759, 0.532, 5.729], [5.803, 4.938, 6.271], [9.678, 7.114, 7.723], [5.788, 5.411, 12.504], [4.092, 1.369, 11.936], [9.866, 4.404, 7.882], [2.976, 8.326, 9.439], [9.683, 3.24, 10.29], [4.779, 7.23, 7.556], [6.358, 0.833, 6.703], [5.626, 10.194, 16.107], [8.28, 4.0, 5.873], [10.03, 7.358, 6.16], [0.396, 3.266, 5.775], [7.738, 0.859, 7.602], [6.41, 4.333, 10.343], [0.888, 8.255, 6.034], [6.811, 3.658, 6.465], [9.414, 9.277, 10.477], [2.505, 9.806, 11.56], [4.859, 0.7, 7.419], [0.025, 4.32, 9.358], [1.579, 7.405, 11.675], [1.503, 8.569, 15.794], [3.263, 0.778, 7.853], [5.803, 3.301, 9.273], [4.147, 7.197, 12.696], [3.914, 7.117, 8.899], [10.159, 9.804, 7.737], [5.712, 1.449, 11.542], [6.037, 6.415, 6.914], [4.265, 3.652, 8.88], [1.491, 1.665, 11.559], [5.865, 1.84, 9.982], [1.601, 3.81, 9.38], [4.546, 6.118, 11.603], [0.844, 1.93, 6.58], [7.196, 6.24, 8.073], [6.655, 10.052, 5.722], [10.175, 5.834, 5.593], [9.457, 2.22, 12.892], [3.494, 4.93, 11.075], [2.39, 1.992, 7.143], [0.474, 9.064, 10.076], [2.752, 0.877, 11.051], [7.415, 8.677, 6.116], [9.301, 9.193, 12.084], [6.153, 2.761, 12.461], [3.154, 0.884, 9.477], [9.21, 0.554, 8.249], [8.287, 7.394, 8.491], [9.61, 3.456, 11.895], [6.299, 2.237, 5.858], [8.869, 8.301, 5.472], [1.916, 8.571, 10.64], [10.222, 1.77, 7.779], [8.255, 4.468, 12.197], [6.452, 0.137, 11.975], [6.686, 4.207, 11.915], [7.6, 8.695, 7.758], [8.945, 0.175, 9.811], [2.43, 9.941, 7.383], [3.292, 4.596, 16.031], [6.453, 5.186, 17.525], [1.918, 0.87, 14.563], [3.287, 8.918, 17.922], [6.493, 9.111, 25.099], [10.068, 4.238, 19.928], [3.07, 8.047, 21.086], [2.995, 9.114, 25.101], [9.904, 8.051, 21.075], [1.197, 5.679, 19.496], [9.9, 9.269, 19.168], [3.046, 2.792, 21.15], [4.74, 6.709, 23.097], [1.218, 3.133, 19.472], [8.072, 8.416, 19.439], [4.738, 2.711, 24.673], [9.991, 6.672, 25.058], [1.242, 9.433, 23.288], [2.992, 3.859, 25.111], [9.943, 2.854, 21.303], [6.489, 1.418, 25.044], [4.726, 0.272, 19.617], [2.992, 10.548, 23.568], [1.234, 1.463, 23.088], [6.494, 10.549, 23.571], [4.738, 1.458, 23.087], [1.261, 8.42, 19.497], [9.993, 10.553, 23.574], [9.993, 9.116, 25.106], [9.986, 5.589, 21.489], [4.743, 9.431, 23.282], [8.242, 1.462, 23.092], [4.743, 7.965, 24.678], [1.277, 1.61, 20.922], [8.336, 1.628, 20.956], [1.239, 2.711, 24.678], [6.298, 4.524, 19.466], [6.486, 3.86, 25.101], [2.961, 4.259, 19.693], [8.194, 7.0, 20.93], [1.157, 7.022, 21.028], [8.244, 7.965, 24.678], [2.933, 5.488, 21.442], [6.49, 5.299, 23.577], [2.99, 5.3, 23.583], [4.662, 6.828, 21.085], [6.027, 8.185, 20.701], [1.242, 7.967, 24.683], [9.99, 1.42, 25.048], [6.702, 2.875, 20.79], [2.908, 0.314, 21.494], [7.965, 6.626, 15.416], [9.992, 5.302, 23.584], [8.245, 6.711, 23.096], [2.974, 9.607, 19.759], [10.057, 0.316, 21.275], [6.625, 0.357, 21.396], [8.242, 4.185, 23.291], [8.246, 9.434, 23.286], [4.604, 5.721, 19.444], [2.992, 6.672, 25.054], [9.249, 10.109, 14.714], [2.988, 1.418, 25.039], [1.241, 4.186, 23.296], [6.495, 6.669, 25.048], [6.574, 9.793, 19.552], [1.619, 0.487, 19.223], [4.737, 4.182, 23.286], [8.24, 2.713, 24.678], [9.989, 3.862, 25.11], [4.825, 1.791, 20.931], [0.293, 5.717, 16.42], [1.238, 6.714, 23.1], [9.154, 3.293, 15.99], [5.665, 8.767, 15.267], [1.963, 10.512, 16.758], [2.288, 3.636, 15.169], [0.233, 4.477, 12.437], [3.251, 6.199, 15.613], [7.33, 9.64, 13.712], [9.97, 7.686, 17.891], [9.942, 6.591, 11.905], [5.807, 6.287, 15.623], [0.257, 0.492, 13.142], [3.839, 2.048, 14.39], [6.352, 10.005, 17.543], [0.249, 6.765, 13.98], [6.452, 5.607, 21.365], [8.229, 0.498, 19.262], [4.203, 0.499, 16.036], [8.327, 5.576, 19.525], [2.918, 4.641, 17.599], [6.66, 0.696, 15.274], [1.799, 6.962, 17.592], [8.465, 1.348, 16.93], [8.715, 5.22, 17.207], [2.336, 7.607, 13.923], [8.718, 3.2, 18.764], [9.783, 8.082, 15.724], [10.689, 4.32, 14.733], [4.727, 3.176, 19.344], [10.125, 10.351, 17.396], [4.728, 4.055, 15.482]]}, "notes_on_the_results": {"known_limit": "Where our DFT code holds a lanthanide's 4f shell in the core, it uses pslibrary's PAW files with an added f projector. That projector was set by agreement with VASP, so a repeat in VASP isn't wholly independent. "}, "run_times": ["melt and quench of 2 cells with the learned potential PET-MAD, 64 runs (174 atoms): 3,325 to 5,804 s each on 4 vCPUs (AMD EPYC, Intel Xeon).", "r²SCAN relaxation in our DFT code, 128 runs (174 atoms): 193 to 1,130 s each on 16 vCPUs (AMD EPYC, Intel Xeon).", "HSE06 single point in our DFT code, 4 runs (174 atoms): 570 to 1,102 s each on 16 vCPUs (AMD EPYC, Intel Xeon)."]}